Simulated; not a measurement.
{"formula": "BaYbCo4O7", "space_group": "Cc", "property": "Bader charges", "method": {"name": "r²SCAN+U (U = 2.3 eV on Co), with Bader's analysis of the density", "program": "our DFT code", "known_error": "In our tests on over 100 crystals, our DFT code's and VASP's mean charges of an element differed by 0.01 e in the median, and by about 0.3 e at most, in perchlorates, where our DFT code's match a calculation with all the electrons."}, "notes": ["Sites are numbered by element in the order of the structure's list, and are given only where an element's atoms differ by 0.05 e or more.", "A Bader charge is not an oxidation state: in a salt it's usually smaller, and in an alloy it also counts how the atoms share the space.", "Our own script averages the atoms' charges, and gives any maximum of the density on a bond between two like atoms of a non-metal or metalloid to those atoms.", "The values leave out spin–orbit coupling.", "The remaining notes are on the crystal's structure and ground state.", "r²SCAN binds trivalent Yb too weakly, by about 0.6 eV for each Yb atom beyond its usual error, and divalent YbCl₂ by 0.4, in our tests against measurement. It also puts Yb's filled 4f levels too high, which narrows the gap of a compound of divalent Yb or closes it.", "Beside the open 4f shell of trivalent Ce, Eu or Yb, the gap in r²SCAN+U usually opens at the 4f levels, and was 4 to 8 times too narrow in our tests on five oxides.", "r²SCAN+U can choose the wrong magnetic order, or give one to a crystal that really has none.", "With a U, an order of the d orbitals can distort a crystal far more than it really does."], "structure": {"cell": {"a": 6.271, "b": 10.84, "c": 10.271, "beta": 90.37}, "sites": [["Ba", "4a", 0, 0.1669, 0], ["Yb", "4a", 0.0065, 0.1668, 0.379], ["Co", "4a", 0.008, 0.4949, 0.4403], ["Co", "4a", 0.2605, 0.0922, 0.6856], ["Co", "4a", 0.2736, 0.4201, 0.1893], ["Co", "4a", 0.4896, 0.1708, 0.187], ["O", "4a", 0.0045, 0.4969, 0.2475], ["O", "4a", 0.0394, 0.0049, 0.7563], ["O", "4a", 0.2662, 0.2613, 0.2737], ["O", "4a", 0.273, 0.2601, 0.7331], ["O", "4a", 0.2819, 0.1034, 0.5067], ["O", "4a", 0.2852, 0.4445, 0.0005], ["O", "4a", 0.4342, 0.1701, 0.0005]], "relaxed_in": "r²SCAN+U (U = 2.3 eV on Co)", "starting_structure": "a measured one from the Crystallography Open Database"}, "values": {"mean_charges_e": {"Ba": 1.59, "Yb": 2.15, "Co": 1.36, "O": -1.31}, "charges_of_unlike_sites_e": {"Co1": 1.3, "Co2": 1.56, "Co3": 1.29, "Co4": 1.29, "O1": -1.27, "O2": -1.29, "O3": -1.34, "O4": -1.31, "O5": -1.29, "O6": -1.35, "O7": -1.35}, "mean_basin_volumes_Å3": {"Ba": 24.3, "Yb": 12.3, "Co": 10.5, "O": 13.7}}, "ground_state": {"method": "r²SCAN+U", "program": "our DFT code", "energy_above_hull_meV_per_atom": 0, "magnetic_order": "ferrimagnetic"}, "notes_on_the_results": {"notes": ["The remaining notes are on the crystal's structure and ground state.", "The crystal's relaxation began in space group P31c with 26 atoms in the primitive cell, and didn't keep that symmetry.", "One structure of this formula that might lie lower, BaYbCo₄O₇ (from the Materials Project, space group Pna2_1, with 52 atoms in its primitive cell), went uncalculated, so the energy above the hull may be too low."]}, "run_times": {"this_property": ["Our DFT code, r²SCAN+U single point with Bader charges (26 atoms, 120 k-points, spin-polarised): 8.7 min on 16 vCPUs (AMD EPYC)."]}}